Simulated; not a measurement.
{"formula": "Ca9Ga10Nb2Si6O42", "space_group": "P1", "property": "magnetic ground state among collinear orders", "method": {"name": "r²SCAN", "program": "dft", "known_error": "On insulators without a U in our tests, it told rightly whether a magnet has a net moment or is an antiferromagnet in 124 of 135, missed measured ordered moments by 0.4 μB on average, and gave an order to 9 of 22 that really have none. Its competing phases and elements may have used any of our builds. Put on one zero, their energies agreed within 0.13 meV per atom in nine of ten, but about one magnetic run in fifty ended in another state."}, "notes": ["The moments are spins alone, and a site's is that within a sphere whose radius is about 0.4 of its atom's shortest bond.", "A label such as O41 counts that element's sites, in the structure's order.", "Where the moments lie on non-metals, the gap in r²SCAN can be far narrower than a hybrid functional's."], "caution": "Some of these results are doubtful; see the notes after them.", "structure": {"cell": {"a": 9.464, "b": 9.49, "c": 9.509, "alpha": 94.72, "beta": 94.4, "gamma": 94.84}, "sites": [["Ca", "1a", 0, 0, 0], ["Ca", "1a", 0.0021, 0.4243, 0.5751], ["Ca", "1a", 0.2456, 0.0888, 0.6752], ["Ca", "1a", 0.3199, 0.768, 0.9031], ["Ca", "1a", 0.3378, 0.3413, 0.3252], ["Ca", "1a", 0.5711, 0.4226, 0.0058], ["Ca", "1a", 0.6581, 0.1021, 0.2461], ["Ca", "1a", 0.6821, 0.6664, 0.6537], ["Ca", "1a", 0.9142, 0.747, 0.3391], ["Ga", "1a", 0.1821, 0.6058, 0.172], ["Ga", "1a", 0.1938, 0.371, 0.9404], ["Ga", "1a", 0.274, 0.7068, 0.5257], ["Ga", "1a", 0.284, 0.9559, 0.2718], ["Ga", "1a", 0.5208, 0.6963, 0.2829], ["Ga", "1a", 0.6074, 0.0319, 0.8651], ["Ga", "1a", 0.6095, 0.2871, 0.6055], ["Ga", "1a", 0.8642, 0.0314, 0.6088], ["Ga", "1a", 0.9408, 0.6175, 0.9459], ["Ga", "1a", 0.947, 0.3679, 0.1923], ["Nb", "1a", 0.5297, 0.9507, 0.5309], ["Nb", "1a", 0.8568, 0.2832, 0.8584], ["Si", "1a", 0.0087, 0.7636, 0.6735], ["Si", "1a", 0.0498, 0.1269, 0.3731], ["Si", "1a", 0.3382, 0.1011, 0.0068], ["Si", "1a", 0.3751, 0.4713, 0.6982], ["Si", "1a", 0.6755, 0.4308, 0.3401], ["Si", "1a", 0.6987, 0.7985, 0.055], ["O", "1a", 0.0237, 0.2935, 0.3531], ["O", "1a", 0.0285, 0.1125, 0.5421], ["O", "1a", 0.0399, 0.3727, 0.8101], ["O", "1a", 0.0823, 0.6693, 0.5494], ["O", "1a", 0.1164, 0.8723, 0.7758], ["O", "1a", 0.133, 0.6359, 0.9812], ["O", "1a", 0.166, 0.7914, 0.2832], ["O", "1a", 0.2126, 0.4125, 0.1311], ["O", "1a", 0.2182, 0.176, 0.913], ["O", "1a", 0.2213, 0.1172, 0.3602], ["O", "1a", 0.243, 0.979, 0.0818], ["O", "1a", 0.2687, 0.3756, 0.5817], ["O", "1a", 0.3015, 0.6106, 0.3554], ["O", "1a", 0.324, 0.8979, 0.5476], ["O", "1a", 0.3567, 0.4417, 0.8635], ["O", "1a", 0.3581, 0.6413, 0.6874], ["O", "1a", 0.3902, 0.7152, 0.1316], ["O", "1a", 0.4129, 0.0064, 0.8854], ["O", "1a", 0.4456, 0.2041, 0.1157], ["O", "1a", 0.473, 0.9654, 0.3239], ["O", "1a", 0.4832, 0.1337, 0.6226], ["O", "1a", 0.5451, 0.4542, 0.6813], ["O", "1a", 0.5507, 0.5048, 0.2499], ["O", "1a", 0.5515, 0.7488, 0.4736], ["O", "1a", 0.5783, 0.6886, 0.9634], ["O", "1a", 0.5804, 0.3071, 0.4127], ["O", "1a", 0.6195, 0.9023, 0.7126], ["O", "1a", 0.6527, 0.224, 0.8806], ["O", "1a", 0.6813, 0.9664, 0.0322], ["O", "1a", 0.693, 0.7803, 0.2236], ["O", "1a", 0.7104, 0.0454, 0.4821], ["O", "1a", 0.7516, 0.3386, 0.2189], ["O", "1a", 0.7807, 0.5372, 0.4477], ["O", "1a", 0.8012, 0.3014, 0.6535], ["O", "1a", 0.8068, 0.4648, 0.9453], ["O", "1a", 0.8623, 0.7791, 0.0164], ["O", "1a", 0.8757, 0.0768, 0.8004], ["O", "1a", 0.8869, 0.8379, 0.579], ["O", "1a", 0.9156, 0.6434, 0.7502], ["O", "1a", 0.9479, 0.236, 0.0389], ["O", "1a", 0.9562, 0.0095, 0.2657], ["O", "1a", 0.9861, 0.5588, 0.2031]], "relaxed_in": "r²SCAN", "starting_structure": "a calculated one from the Materials Project"}, "values": {"magnetic_order": "ferromagnetic", "kind_of_order_is_decided_in_this_method": false, "net_moment_μB_per_formula_unit": 2.0, "magnetisation_T": 0.028, "site_moments_μB": {"O41": 0.04, "O25": 0.21, "O7": 0.52, "O13": 0.37, "O17": 0.55}, "list_of_orders_from_another_structure_or_filling": [{"order": "parallel spins", "energy_meV_per_magnetic_atom": 0}, {"order": "spins opposed in none of the O–O pairs at 2.52 Å and 1/3 at 7.49 Å", "energy_meV_per_magnetic_atom": 0.0}, {"order": "spins opposed in none of the O–O pairs at 2.52 Å and all at 7.49 Å", "energy_meV_per_magnetic_atom": 0.1}, {"order": "spins opposed in all of the O–O pairs at 2.52 Å and all at 7.49 Å (0.5 μB on only 2/3 of the O)", "energy_meV_per_magnetic_atom": 84}]}, "ground_state": {"method": "r²SCAN", "program": "dft", "energy_above_hull_meV_per_atom": 47}, "notes_on_the_results": {"notes": ["By their coarse meshes of k-points, the list's energies can be several meV off.", "The runs in the list of orders had another structure, spin state or filling of the orbitals than the ground state, so their energies don't measure the coupling of its spins.", "The crystal's relaxation began in space group R3 with 69 atoms in the primitive cell, and didn't keep that symmetry.", "The magnetic order is undecided, since an order that lay near or below parallel spins in rougher runs has no final run on this structure. The values are for the lowest that has one.", "This is the lowest state found from seven collinear starts. The list's distances and energies, per magnetic atom, are from rougher runs with fewer k-points, on the structure to which parallel spins first relaxed. With the two compared states relaxed and with the full k-points, the best other state (spins opposed in 2/3 of the pairs at 2.52 Å and none at 7.49 Å) lies 15.1 meV per magnetic atom higher. The list leaves out further states, from +84 up. The atoms that count as magnetic here are 7% of the O.", "Parallel spins gain 20 meV per magnetic atom by a distortion that changes the crystal's symmetry, to which an opposed order led.", "Another order, which lay level with parallel spins in the rougher runs, has no final run on this state's structure. So their lead may be smaller."]}}